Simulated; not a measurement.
{"film": "amorphous silicon oxycarbide with 9% C and no H", "guest": "Ru", "charge": "0", "method": "Plane-wave PAW DFT in our DFT code, at Γ, in fixed periodic cells with one added atom of the guest. Many starts were proposed by a learned potential, and r²SCAN found every structure here, with a cutoff of 330 eV, coarse grids and a held total spin. Energies are single points at those structures, with a free spin and the program's search for lower electronic states, in r²SCAN, r²SCAN+rVV10 and PBEsol at 570 eV, and in HSE06 and DD-PBE0 at 510 eV. (The cutoffs are smooth, and the program's warnings quote their upper ends, 10% higher.) Another method may prefer another site, spin or path than r²SCAN's. DD-PBE0 is PBE0 with 1/ε∞ of exact exchange, here 0.39. A full shell with a wide gap was tested for a magnetic state only in r²SCAN. There is no spin–orbit coupling, and no thermal or zero-point term. A cell's highest filled and lowest empty Kohn–Sham levels are given where they lie at the guest, shifted for its images, which can put them outside the gap.", "cells": "The film is modelled by 5 periodic cells, with no surface, which were chosen from 12 for a low energy and a wide gap. Each was built from chosen groups, with no dangling bond, by Wooten, Winer and Weaire's bond switching on our own rough springs, at a chosen 2.3 g/cm³, so its chemistry is assumed, and a deposited film has more defects. The learned potential PET-MAD-S 1.6 then relaxed each, with or without a brief anneal, and kept whichever of 50 or more local disturbances lowered it, and r²SCAN+rVV10 relaxed it to zero stress. This record uses 3 of them.", "check_against_measurements": "This film and charge haven't been checked. In the method's main check, which it missed, singly charged ions' barriers in SiO₂ and As₂Se₃ were about a quarter too low. Six looser comparisons were from 56% too low to 31% too high, and four disputed or doubtful measurements were missed by factors of 2 to 9.", "known_errors": "Cells' barriers scatter by a median 21% of their mean. A missed chain leaves a barrier too high, and a missed site too low. Searched twice as hard from another seed, 11 barriers under 2.8 eV moved by a mean of 7% (37% at worst). Higher ones are usually too high: 11 moved by a mean of 12% (39% at worst), mostly downwards. The RPA, at r²SCAN's structures, differed from 113 full shells' barriers by a mean of 4%, and VASP's r²SCAN from 14 barriers by 1%. In cells four times as large, 9 barriers at charge +1 moved by a mean of 1.4%, and 3 other saddles weren't found again. Real films have rarer and deeper traps, and other defects, than a few small cells do.", "film_alone": {"atoms_in_a_cell": {"Si": 42, "C": 10, "O": 64}, "density_g_per_cm3": 2.38, "r²SCAN_permittivity_at_Γ_as_a_median_of_three_cells": {"static": 4.67, "optical": 2.57}, "gap_at_Γ_eV": {"r²SCAN": 5.34, "r²SCAN+rVV10": 5.29, "PBEsol": 4.69, "HSE06": 6.15, "DD-PBE0": 8.11}}, "definitions": "A cell's barrier is the highest top on the lowest chain of hops found that takes the guest from its lowest site to a site at least 10 Å away, and counts from the lowest site. The search, in r²SCAN, pulled the guest from the low sites in many directions, ran elastic bands between some of them, converged the saddles that mattered, and relaxed to both sides of each. The other methods were run only at the first site and r²SCAN's one or two highest tops, so they can miss their own highest. It's that atom's own barrier, with no field and no other defect. The charge is the whole cell's, and the barrier has no correction for its images. The film's strain energy is that of its atoms as they stand, with the guest taken away, over the untouched film. Its lasting change compares the last site with the first, each emptied and relaxed. Two of the film's atoms count as bonded up to 0.33 Å over their covalent radii's sum, unless both are Si, Ge, B or P and they share two or more N, O or C neighbours. A bond is listed as broken or made only if their distance also changes by over 0.5 Å, and a metal's contacts with metals, Si or Ge aren't listed.", "this_charge's_mean_energy_over_the_stablest_at_mid-gap_eV": {"r²SCAN": 0.0, "HSE06": 0.0}, "mean_barrier_eV": {"r²SCAN": 3.03, "r²SCAN+rVV10": 3.0, "PBEsol": 3.2, "HSE06": 2.98, "DD-PBE0": 2.89}, "methods_spread_percent_of_r²SCAN's": 10, "methods_agree_on_the_cells'_order": true, "rates": {"about": "log₁₀ of the rate a second of such a move, from each method's mean barrier, with an assumed prefactor of 10¹³ a second, no field, and the film and the charge unchanged. An error of 0.2 eV is 1.5 powers of ten at 400 °C.", "100 °C": {"r²SCAN": -27.9, "r²SCAN+rVV10": -27.5, "PBEsol": -30.2, "HSE06": -27.2, "DD-PBE0": -26.0, "r²SCAN's_slowest_and_fastest_cells": [-33.4, -19.6]}, "400 °C": {"r²SCAN": -9.7, "r²SCAN+rVV10": -9.5, "PBEsol": -11.0, "HSE06": -9.3, "DD-PBE0": -8.6, "r²SCAN's_slowest_and_fastest_cells": [-12.7, -5.1]}}, "by_cell": {"cell 1": {"search": "14 paths that a learned potential proposed, 742 pulls (129 of them drawing together atoms of the film that had lost a bond) and 25 bands met 235 sites and 80 converged saddles, in 23,221 force calls, of which the last 7,584 gained little or nothing.", "barrier_eV": {"r²SCAN": 3.43, "r²SCAN+rVV10": 3.41, "PBEsol": 3.84, "HSE06": 3.36, "DD-PBE0": 3.33}, "r²SCAN": {"lowest_site": {"film's_bonds_changed": {"broken": {"Si–C": 2}, "made": {"Si–Si": 1}}, "neighbours_Å": "C 2.09, Si 2.20, O 2.36, O 2.37, C 2.38, Si 2.41, Si 2.51", "guest's_Bader_charge_e": -0.27, "cell's_moment_μB": 0, "highest_filled_level": {"over_the_film's_valence_edge_eV": 1.59, "share_on_the_guest": 0.69}, "lowest_empty_level": {"over_the_film's_valence_edge_eV": 4.09, "share_on_the_guest": 0.52}, "film's_strain_energy_eV": 5.12, "atoms_within_3.6_Å_of_the_guest_xyz": "C -1.79 0.99 0.40; Si 2.10 0.64 -0.23; O 2.06 -1.02 -0.54; O -0.93 -0.95 -1.95; C 0.44 0.94 2.14; Si 0.40 1.82 -1.53; Si -1.31 0.47 2.09; O -1.35 -1.20 2.06; O 2.09 1.70 -1.47; Si -1.62 2.76 0.16; Si -3.23 0.21 -0.33; O 0.61 -2.92 1.31; Si -0.18 -0.25 -3.25; O -0.21 1.34 -2.98; O -3.04 -1.42 -0.56; O 3.15 1.09 0.90; Si 0.51 2.78 2.03; Si -2.29 -1.95 -1.88; Si -0.78 -2.70 2.17; O 1.38 -0.64 -3.23"}, "highest_top": {"distance_from_the_lowest_site_Å": 8.2, "film's_bonds_changed_since_then": {"made": {"Si–C": 2}}, "neighbours_Å": "O 2.14, O 2.20, Si 2.44, O 2.47, O 2.48", "guest's_Bader_charge_e": 0.24, "cell's_moment_μB": 2.0, "guest's_Hirshfeld_moment_μB": 1.85, "highest_filled_level": {"over_the_film's_valence_edge_eV": 2.86, "share_on_the_guest": 0.86}, "lowest_empty_level": {"over_the_film's_valence_edge_eV": 4.29, "share_on_the_guest": 0.73}, "film's_strain_energy_eV": 2.38, "atoms_within_3.6_Å_of_the_guest_xyz": "O -1.47 1.21 -0.99; O 1.92 -0.95 0.52; Si 0.70 -2.28 0.49; O -2.04 -0.51 1.30; O 0.81 1.48 -1.82; Si -0.42 2.48 -1.30; O -0.87 -2.80 0.75; Si -2.28 -2.08 0.83; O 0.96 -2.97 -0.97; Si 3.20 -0.72 -0.47; Si -2.21 0.75 -2.43; Si 0.64 0.67 -3.30; O -0.26 3.51 -0.09; O -2.21 -0.85 -2.65; Si -2.11 0.00 2.87; O -0.68 -0.37 3.49"}, "hops": [{"top_eV": 3.13, "neighbours_at_the_top_Å": "C 2.08, Si 2.12, O 2.25, Si 2.33, O 2.36, O 2.52", "next_site_eV": 1.77, "neighbours_there_Å": "O 2.06, C 2.09, O 2.18, Si 2.22, O 2.22, Si 2.46", "guest_moves_Å": 2.4, "film's_largest_move_Å": 1.2}, {"top_eV": 3.39, "neighbours_at_the_top_Å": "C 2.03, Si 2.10, O 2.27, O 2.30, C 2.62", "next_site_eV": 1.55, "neighbours_there_Å": "C 2.08, C 2.19, Si 2.24, O 2.34, Si 2.35, Si 2.36, Si 2.43, C 2.54", "guest_moves_Å": 3.1, "film's_largest_move_Å": 0.9, "lesser_sites_passed": 3}, {"top_eV": 3.35, "neighbours_at_the_top_Å": "C 1.74, Si 2.27, Si 2.34", "next_site_eV": 1.2, "neighbours_there_Å": "C 1.83, Si 2.25, Si 2.29", "guest_moves_Å": 2.5, "film's_largest_move_Å": 1.4, "lesser_sites_passed": 3}, {"top_eV": 1.64, "neighbours_at_the_top_Å": "C 1.99, Si 2.18, O 2.34, Si 3.05", "next_site_eV": 1.61, "neighbours_there_Å": "C 2.11, Si 2.18, O 2.20, O 2.56", "guest_moves_Å": 0.6, "film's_largest_move_Å": 1.0, "lesser_sites_passed": 1}, {"top_eV": 2.55, "neighbours_at_the_top_Å": "Si 2.14, O 2.23, O 2.24, O 2.27", "next_site_eV": 1.65, "neighbours_there_Å": "O 2.04, O 2.17, O 2.21, Si 2.24, O 2.47", "guest_moves_Å": 1.5, "film's_largest_move_Å": 1.0}, {"top_eV": 3.43, "neighbours_at_the_top_Å": "O 2.14, O 2.20, Si 2.44, O 2.47, O 2.48", "next_site_eV": 2.1, "neighbours_there_Å": "O 1.86, O 2.22, Si 2.22", "guest_moves_Å": 3.3, "film's_largest_move_Å": 1.1, "lesser_sites_passed": 2}], "film's_bonds_changed_at_the_end": {"broken": {"Si–Si": 1, "Si–O": 1}, "made": {"Si–C": 2}}, "lasting_change_in_the_film_eV": 0.0}}, "cell 2": {"search": "11 paths that a learned potential proposed, 506 pulls (76 of them drawing together atoms of the film that had lost a bond) and 26 bands met 170 sites and 56 converged saddles, in 16,987 force calls, of which the last 3,812 gained little or nothing.", "barrier_eV": {"r²SCAN": 2.41, "r²SCAN+rVV10": 2.36, "PBEsol": 2.28, "HSE06": 2.36, "DD-PBE0": 2.28}, "r²SCAN": {"lowest_site": {"film's_bonds_changed": {"broken": {"Si–O": 1}}, "neighbours_Å": "O 1.98, O 2.16, Si 2.25, C 2.27, C 2.29, Si 2.35", "guest's_Bader_charge_e": -0.1, "cell's_moment_μB": 0, "highest_filled_level": {"over_the_film's_valence_edge_eV": 1.86, "share_on_the_guest": 0.57}, "lowest_empty_level": {"over_the_film's_valence_edge_eV": 4.0, "share_on_the_guest": 0.43}, "film's_strain_energy_eV": 5.27, "atoms_within_3.6_Å_of_the_guest_xyz": "O -0.19 1.49 1.30; O 2.06 -0.52 0.39; Si -1.17 -0.31 -1.90; C -2.27 0.07 -0.08; C 0.21 -1.78 -1.42; Si 0.86 1.40 -1.68; Si -1.69 1.72 0.77; Si 1.94 -1.24 -1.15; Si -0.42 -2.97 -0.17; C -0.65 1.27 -2.77; O 0.34 -2.86 1.26; C 2.31 0.18 -2.39; O 2.73 1.84 0.75; O -1.99 -2.74 0.23; Si -3.07 -1.54 0.51; Si 3.40 0.37 0.77"}, "highest_top": {"distance_from_the_lowest_site_Å": 5.9, "film's_bonds_changed_since_then": {"broken": {"Si–C": 1}, "made": {"Si–O": 1}}, "neighbours_Å": "O 2.08, O 2.21, O 2.26, Si 2.27, C 2.36, Si 2.51, C 2.61", "guest's_Bader_charge_e": 0.13, "cell's_moment_μB": 0, "highest_filled_level": {"over_the_film's_valence_edge_eV": 1.89, "share_on_the_guest": 0.67}, "lowest_empty_level": {"over_the_film's_valence_edge_eV": 3.44, "share_on_the_guest": 0.64}, "film's_strain_energy_eV": 3.27, "atoms_within_3.6_Å_of_the_guest_xyz": "O 0.26 1.99 0.58; O -1.32 -1.61 -0.73; O -0.03 0.02 2.26; Si -0.82 -0.54 -2.05; C 1.00 -0.22 -2.12; Si -0.74 1.46 1.83; Si 2.50 -0.22 0.04; Si -0.55 2.37 -0.88; C -1.81 1.16 -1.47; O -2.28 1.29 1.32; Si 1.73 1.44 -2.08; O 2.66 -0.05 1.70; Si 1.55 -0.27 2.84; O 0.63 2.61 -1.89; Si -3.11 1.46 -0.12; C 3.22 1.28 -0.94"}, "hops": [{"top_eV": 1.82, "top_is": "the highest point of a pull or a band, as no saddle converged", "neighbours_at_the_top_Å": "O 2.08, C 2.15, Si 2.17, C 2.18, Si 2.19, Si 2.44, O 2.71", "next_site_eV": 0.62, "neighbours_there_Å": "C 1.89, C 2.28, Si 2.28, Si 2.30, Si 2.52, O 2.53", "guest_moves_Å": 1.4, "film's_largest_move_Å": 1.3, "lesser_sites_passed": 2}, {"top_eV": 1.21, "neighbours_at_the_top_Å": "C 2.04, Si 2.27, Si 2.48, Si 2.89", "next_site_eV": 0.74, "neighbours_there_Å": "C 1.88, Si 2.22, Si 2.28, O 2.41", "guest_moves_Å": 2.5, "film's_largest_move_Å": 1.0, "lesser_sites_passed": 2}, {"top_eV": 1.71, "neighbours_at_the_top_Å": "Si 2.13, C 2.13, O 2.34, O 2.35, Si 2.44, C 2.60, O 2.71", "next_site_eV": 0.27, "neighbours_there_Å": "O 2.12, C 2.17, Si 2.22, O 2.33, O 2.36, Si 2.39", "guest_moves_Å": 2.8, "film's_largest_move_Å": 1.8, "lesser_sites_passed": 2}, {"top_eV": 2.41, "top_is": "the highest point of a pull or a band, as no saddle converged", "neighbours_at_the_top_Å": "O 2.08, O 2.21, O 2.26, Si 2.27, C 2.36, Si 2.51, C 2.61", "next_site_eV": 0.48, "neighbours_there_Å": "C 2.12, O 2.12, O 2.15, Si 2.31, Si 2.35, Si 2.44, O 2.65, C 2.66", "guest_moves_Å": 4.0, "film's_largest_move_Å": 1.2, "lesser_sites_passed": 3}, {"top_eV": 1.82, "neighbours_at_the_top_Å": "C 2.13, Si 2.21, C 2.29, Si 2.39, O 2.46, O 2.55, Si 2.60", "next_site_eV": 1.03, "neighbours_there_Å": "C 2.17, Si 2.18, C 2.22, Si 2.29, O 2.32", "guest_moves_Å": 0.8, "film's_largest_move_Å": 1.2}, {"top_eV": 1.64, "neighbours_at_the_top_Å": "O 2.16, O 2.24, Si 2.26, Si 2.36, Si 2.44, C 2.57", "next_site_eV": 1.57, "neighbours_there_Å": "O 2.11, C 2.21, O 2.25, Si 2.26, Si 2.34, Si 2.38", "guest_moves_Å": 2.4, "film's_largest_move_Å": 0.9, "lesser_sites_passed": 1}], "film's_bonds_changed_at_the_end": {"broken": {"Si–C": 1}, "made": {"Si–O": 1}}, "lasting_change_in_the_film_eV": 0.0}}, "cell 3": {"search": "14 paths that a learned potential proposed, 420 pulls (95 of them drawing together atoms of the film that had lost a bond) and 23 bands met 158 sites and 57 converged saddles, in 15,283 force calls, of which the last 7,513 gained little or nothing.", "barrier_eV": {"r²SCAN": 3.24, "r²SCAN+rVV10": 3.22, "PBEsol": 3.49, "HSE06": 3.23, "DD-PBE0": 3.06}, "r²SCAN": {"lowest_site": {"film's_bonds_changed": {"broken": {"Si–C": 2}}, "neighbours_Å": "C 2.07, Si 2.16, C 2.19, O 2.37", "guest's_Bader_charge_e": -0.08, "cell's_moment_μB": 0, "highest_filled_level": {"over_the_film's_valence_edge_eV": 2.2, "share_on_the_guest": 0.76}, "lowest_empty_level": {"over_the_film's_valence_edge_eV": 3.85, "share_on_the_guest": 0.55}, "film's_strain_energy_eV": 3.96, "atoms_within_3.6_Å_of_the_guest_xyz": "C 0.10 1.84 0.93; Si 0.75 -0.69 1.90; C -2.10 -0.51 0.34; O -1.25 1.32 -1.51; Si -2.27 -0.02 -1.44; Si -1.17 2.42 -0.23; O -0.64 -2.61 1.35; Si -0.34 1.55 2.69; O -1.60 -1.20 -2.44; Si 1.80 2.48 0.80; O 0.46 0.21 3.22; O 2.71 1.80 -0.40; Si -2.22 -2.21 0.99; Si -2.86 0.78 1.49; O 1.87 -1.74 2.36; O 1.86 -3.01 -0.16; O -1.92 1.10 2.80"}, "highest_top": {"distance_from_the_lowest_site_Å": 7.2, "film's_bonds_changed_since_then": {"made": {"Si–C": 2}}, "neighbours_Å": "O 2.12, O 2.23, O 2.35, O 2.38", "guest's_Bader_charge_e": 0.35, "cell's_moment_μB": 2.0, "guest's_Hirshfeld_moment_μB": 1.99, "highest_filled_level": {"over_the_film's_valence_edge_eV": 3.68, "share_on_the_guest": 0.81}, "film's_strain_energy_eV": 1.1, "atoms_within_3.6_Å_of_the_guest_xyz": "O 2.10 -0.24 0.11; O 0.68 0.58 2.04; O -0.40 -0.15 -2.31; O -2.10 -0.53 0.97; Si 2.05 1.08 1.16; Si -0.30 -1.83 -2.33; O -0.97 -3.00 0.88; O 0.36 -2.99 -1.40; Si 2.86 -1.72 0.08; Si -2.34 -2.17 0.99; Si 0.55 -0.22 3.47; Si -3.44 0.44 0.91; O 2.32 2.65 0.74"}, "hops": [{"top_eV": 3.06, "neighbours_at_the_top_Å": "O 2.08, O 2.32, O 2.33, Si 2.61, O 2.72", "next_site_eV": 2.01, "neighbours_there_Å": "O 1.99, Si 2.15, O 2.16, O 2.35", "guest_moves_Å": 4.7, "film's_largest_move_Å": 1.8, "lesser_sites_passed": 3}, {"top_eV": 3.23, "neighbours_at_the_top_Å": "O 2.13, O 2.13, Si 2.22, O 2.69", "next_site_eV": 2.36, "neighbours_there_Å": "O 2.08, O 2.12, Si 2.24", "guest_moves_Å": 2.0, "film's_largest_move_Å": 1.3, "lesser_sites_passed": 1}, {"top_eV": 1.78, "top_is": "the highest point of a pull or a band, as no saddle converged", "neighbours_at_the_top_Å": "O 2.12, O 2.13, Si 2.25, O 2.65", "next_site_eV": 2.04, "neighbours_there_Å": "O 1.94, Si 2.20, O 2.31, O 2.31", "guest_moves_Å": 1.7, "film's_largest_move_Å": 0.8, "lesser_sites_passed": 2}, {"top_eV": 3.24, "neighbours_at_the_top_Å": "O 2.12, O 2.23, O 2.35, O 2.38", "next_site_eV": 1.89, "neighbours_there_Å": "O 2.10, Si 2.21, O 2.21, O 2.35, O 2.38", "guest_moves_Å": 2.6, "film's_largest_move_Å": 1.4, "lesser_sites_passed": 3}, {"top_eV": 2.51, "neighbours_at_the_top_Å": "Si 2.17, O 2.19, O 2.24, O 2.25, O 2.47, O 2.56", "next_site_eV": 1.71, "neighbours_there_Å": "O 2.00, Si 2.20, O 2.21, O 2.27, O 2.27", "guest_moves_Å": 1.1, "film's_largest_move_Å": 0.9}, {"top_eV": 2.99, "neighbours_at_the_top_Å": "O 1.93, O 2.08, O 2.24, Si 2.24", "next_site_eV": 2.87, "neighbours_there_Å": "O 2.08, O 2.14, O 2.19, Si 2.20, O 2.45, C 2.55", "guest_moves_Å": 2.2, "film's_largest_move_Å": 0.3, "lesser_sites_passed": 1}], "film's_bonds_changed_at_the_end": {"broken": {"Si–O": 1}, "made": {"Si–C": 2}}, "lasting_change_in_the_film_eV": 0.0}}}, "doubts": ["Some of these results are doubtful; see the notes after them."], "notes_on_the_results": {"doubts": ["At the highest top in cell 1, the state in r²SCAN, r²SCAN+rVV10, PBEsol, HSE06 and DD-PBE0 has a moment of about 2 μB, but the structure was found with 0.", "In cell 1 the single points put the barrier far from the search's own, so an electronic state probably differs.", "The highest top in cell 2 is the highest point of a pull or a band, as no saddle converged, so it's rough.", "At the highest top in cell 3, the state in r²SCAN, r²SCAN+rVV10, HSE06 and DD-PBE0 has a moment of about 2 μB, but the structure was found with 0."]}, "run_times": ["further relaxations at one charge, in r²SCAN at the searches' cutoff, in our DFT code, 3 runs (117 atoms): 89 to 132 s each on one H200.", "a stretch of the search for hops, in r²SCAN at the searches' cutoff, in our DFT code, 6 runs (117 atoms): 378 to 2,247 s each on one H200.", "searches for saddles and their ends with a learned potential, and not DFT, 6 runs (117 atoms): 417 to 711 s each on one shared H100.", "saddles from proposed paths, in r²SCAN at the searches' cutoff, in our DFT code, 3 runs (117 atoms): 305 to 413 s each on one H200.", "bands that could complete a lower chain, in r²SCAN at the searches' cutoff, in our DFT code, 3 runs (117 atoms): 46 to 65 s each on one H100.", "single points in r²SCAN, with the search for lower states, in our DFT code, 9 runs (116 to 117 atoms): 228 to 2,821 s each on 8 vCPUs (AMD EPYC, Intel Xeon).", "single points in r²SCAN, then r²SCAN+rVV10, then PBEsol, with the search for lower states, in our DFT code, 8 runs (117 atoms): 181 to 1,249 s each on 8 vCPUs (AMD EPYC, Intel Xeon).", "single points in HSE06, then DD-PBE0, with the search for lower states, in our DFT code, 8 runs (117 atoms): 36 to 99 s each on one H200.", "relaxations of the film with the guest taken out, in r²SCAN at the searches' cutoff, in our DFT code, 3 runs (116 atoms): 165 to 185 s each on 4 vCPUs (AMD EPYC)."]}